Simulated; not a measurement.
{"formula": "Ca2MgRuO6", "space_group": "C2/m", "property": "magnetic ground state among collinear orders", "method": {"name": "r²SCAN", "program": "dft", "known_error": "On oxides and halides that come out as metals without a U in our tests, it told rightly whether a magnet has a net moment or is an antiferromagnet in 25 of 44, and gave moments to 32 of 38 that have no magnetic order. Its competing phases and elements may have used any of our builds. Put on one zero, their energies agreed within 0.13 meV per atom in nine of ten, but about one magnetic run in fifty ended in another state."}, "notes": ["The moments are spins alone, and a site's is that within a sphere whose radius is about 0.4 of its atom's shortest bond. That holds only a third to three quarters of a 4d or 5d ion's spin.", "A label such as O1 counts that element's sites, in the structure's order.", "The polarisation is averaged over about 0.1 eV.", "Without a U, r²SCAN can turn an insulating oxide or halide with moments into a metal.", "r²SCAN can give a metal moments that are too large, or that the real one lacks, and can choose the wrong order."], "caution": "Some of these results are doubtful; see the notes after them.", "structure": {"cell": {"a": 9.355, "b": 5.443, "c": 5.477, "beta": 125.27}, "sites": [["Ca", "4i", 0.2494, 0, 0.7339], ["Mg", "2a", 0, 0, 0], ["Ru", "2d", 0, 0.5, 0.5], ["O", "4i", 0.2604, 0, 0.1675], ["O", "8j", 0.0511, 0.2552, 0.3108]], "relaxed_in": "r²SCAN", "starting_structure": "a calculated one from the Alexandria database"}, "values": {"magnetic_order": "ferromagnetic", "kind_of_order_is_decided_in_this_method": true, "net_moment_μB_per_formula_unit": 2.0, "magnetisation_T": 0.2, "site_moments_μB": {"Ru": 1.09, "O1": 0.06, "O2": 0.07}, "spin_polarisation_at_fermi_level_percent": 100, "whole_band_gap_of_the_insulating_spin_eV": 1.28, "list_of_orders": [{"order": "parallel spins", "energy_meV_per_magnetic_atom": 0}, {"order": "spins opposed in half of the Ru–Ru pairs at 5.41 Å, none at 5.45 Å and half at 5.48 Å", "energy_meV_per_magnetic_atom": 13.4}, {"order": "spins opposed in all of the Ru–Ru pairs at 5.41 Å, none at 5.45 Å and all at 5.48 Å", "energy_meV_per_magnetic_atom": 21}, {"order": "spins opposed in none of the Ru–Ru pairs at 5.41 Å, 2/3 at 5.45 Å and all at 5.48 Å", "energy_meV_per_magnetic_atom": 25}]}, "ground_state": {"method": "r²SCAN", "program": "dft", "energy_above_hull_meV_per_atom": 19}, "notes_on_the_results": {"notes": ["By their coarse meshes of k-points, the list's energies can be several meV off.", "The crystal lies 19 meV per atom above another structure of this formula, one from Alexandria in space group P2_1/c.", "This is the lowest state found from eight collinear starts. The list's distances and energies, per Ru, are from rougher runs with fewer k-points, on the structure relaxed from parallel spins. With the two compared states relaxed and with the full k-points, the best other state of short period (spins opposed in all of the pairs at 5.41 Å, none at 5.45 Å and all at 5.48 Å) lies 22 meV per Ru higher. An order that turns over less often, as with two layers up and two down, or unevenly, as with one spin in four, lies closer to parallel spins, at +11.7 meV per Ru with the full k-points, but isn't counted as the best other state. The list leaves out further states, from +32 up.", "It is a half-metal, with its gap in the minority spin.", "The ground state leaves out spin–orbit coupling, which is strong on Ru, and can change or remove the moments, and with them the order and any gap."]}}